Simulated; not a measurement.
{"formula": "TlBr", "space_group": "Pm-3m", "property": "the optical frequencies, with the atoms that move in each", "method": {"name": "lattice dynamics at Γ, starting from the crystal as relaxed in r²SCAN-L", "program": "VASP 6.6.1", "run_in": "r²SCAN-L", "as_run": ["VASP calculated the vibrations at Γ from displacements in r²SCAN-L, for the relaxed crystal."], "in_general": "The harmonic frequencies at the zone centre of the primitive cell are calculated in the ground state's own method and magnetic order, for a metal or an insulator. They leave out the longitudinal shift, anharmonicity and the rest of the zone, so they can't show that a crystal is stable. Against 15 or more crystals' measurements, r²SCAN's and HSE06's highest frequency was typically 2 or 3% off, more if soft. Our DFT code gives the force constants, or VASP the forces on displaced atoms, from which our own scripts take them. The scripts impose the crystal's symmetry and the acoustic sum rule, and find the modes."}, "notes": ["VASP calculated the vibrations at Γ from displacements in r²SCAN-L, for the relaxed crystal."], "structure": {"cell": {"a": 4.007}, "sites": [["Tl", "1a", 0, 0, 0], ["Br", "1b", 0.5, 0.5, 0.5]], "relaxed_in": "r²SCAN-L", "starting_structure": "a measured one from the Crystallography Open Database"}, "values": {"lowest_optical_vibration_at_Γ_in_cm⁻¹": 36, "highest_vibration_at_Γ_without_the_longitudinal_shift_in_cm⁻¹": 36}, "notes_on_the_results": {"notes": ["Optical vibrations at Γ in cm⁻¹: 36 (×3). Its kinetic energy is 72% Br and 28% Tl. In a polar crystal these are the transverse frequencies.", "Each element's frequency in cm⁻¹, if one of its atoms moved in every primitive cell, all in step, with the other atoms held, as a root mean square over sites and directions: Tl 19 and Br 30. The root mean square of all the frequencies at Γ, with the three acoustic ones as zero, is 25 cm⁻¹."]}, "run_times": {"this_calculation": ["VASP, r²SCAN-L forces in one displaced cell for Γ phonons, 2 runs (2 atoms, 256 k-points): 67 s to 3.0 min each on 16 vCPUs (AMD EPYC)."]}}